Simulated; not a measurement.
{"material": "Hf0.25Zr0.75O2 with Sc on 6.25% of the cation sites and compensating vacancies on 1.56% of the O sites, stress-free", "wanted": "its permittivity, stiffness and piezoelectric constants", "series": ["Fluorite oxides with 2 Sc on cation sites and 1 anion vacancy, in a cell of 32 formula units, stress-free: the host changes", "Hf0.25Zr0.75O2 with 2 X on cation sites and 1 anion vacancy, in a cell of 32 formula units, stress-free: the element X changes", "Hf0.25Zr0.75O2 with 2n Sc on cation sites and n anion vacancies, in a cell of 32 formula units, stress-free: the number n changes"], "method": "Plane-wave PAW DFT in our DFT code, at 0 K, in a neutral periodic cell of 32 formula units, Zr23Hf7Sc2O63, with a smooth cutoff centred at 570 eV (510 in HSE06). Structures were searched with the learned potential PET-MAD, and relaxed on the forces of r²SCAN+rVV10. The cations are in one fixed quasi-random arrangement. Vacancies and guest anions are on the lowest sites that a search of each stress-free phase found. The search for the tetragonal phase leans against forms in which Hf and Zr lose their eighth bond, so such a form can lie lower. The cell's edges are relaxed and its angles held, but for the monoclinic one. Values in r²SCAN, PBEsol, LDA and HSE06 are each relaxed again in that functional, on its own lattice. Gaps are between the last filled and the first empty level on four k-points that include Γ, after a search for lower electronic states. Optical permittivities and Born charges are by perturbation theory, on k-points that our DFT code refines. The ions' harmonic response, the stiffness and the Berry phases are by finite differences on the k-point (¼, ¼, ¼), and in HSE06 on those four points.", "definitions": "Permittivities are relative and at fixed strain, stiffnesses are at fixed field, and piezoelectric constants are the proper ones. All are those of one domain, with no part from moving walls, hopping defects or a change of phase. Axes 1, 2 and 3 are x, y and z, which lie along or near each cell's a, b and c. In the polar phase a is the long axis, and c points along the polarisation as counted from the fluorite structure. The tetragonal phase has a cell like the fluorite's, and its fourfold axis is that of its largest shift, which is usually a. d33f is along c, with the plane across it clamped. A mean is a third of the trace. The effective polar frequency is that at which one vibration with all the Born charges' strength would give the ions' part of the permittivity. The shifts are means along axis 3, for a field or a strain along it, and linearity is tested only there. Coordinations are Hoppe's effective ones.", "known_errors": ["Mean errors of r²SCAN+rVV10 against measurements at room temperature, with marks that were set beforehand: monoclinic and polar fluorites' static permittivity, 17% on 4 values (mark 25%); bulk yttria-stabilised zirconia's static permittivity, 21% on 4 values (mark 20%) and 44% on 1 change with doping, which misses; doped tetragonal and cubic films' static permittivity, 41% on 6 values (mark 25%), which misses; yttria-stabilised zirconia's optical permittivity, 9% on 1 value (mark 10%).", "For HfO2 and its alloys alone, the sizes were off by these amounts: static permittivity −31 to +145% (8 values).", "For ZrO2 and its alloys alone, the sizes were off by these amounts: static permittivity −11 to +27% (6 values); optical permittivity +9% (1 value).", "Laboratories differ by up to about half on these permittivities. Stiffnesses, piezoelectric constants, strained films and uncompensated vacancies weren't checked against measurements.", "Against denser k-meshes, in one or two doped cells, the semilocal permittivities, stiffnesses and e33 moved by 0.2% at most, and the shears' e by under 2%, but the one k-point splits tetragonal HfO2's two equal principal values by up to 6%.", "In 16 polar cells VASP, along our DFT code's patterns of shifts, differed on average by 2.9% in the ions' part of ε33, 3.7% in e33 and 0.6% in C33.", "In 3 doped hafnias, the standard deviation between two or three quasi-random arrangements was 0 to 2% in the monoclinic phase's mean static permittivity, 1 to 5% in the polar one's, 18 to 39% in the tetragonal one's and 7 to 43% in e33.", "In 5 doped zirconias, the standard deviation between two or three quasi-random arrangements was 0 to 1% in the monoclinic phase's mean static permittivity, 1 to 10% in the polar one's, 2 to 7% in the tetragonal one's and 3 to 32% in e33."], "phases": {"polar orthorhombic (Pca2₁)": {"mean_static_permittivity": {"r²SCAN+rVV10": 23.8, "r²SCAN": 24.6, "PBEsol": 25.2, "LDA": 23.6, "HSE06": 23.6}, "static_permittivity_11_22_33": {"r²SCAN+rVV10": [20.5, 25.0, 25.9], "r²SCAN": [21.1, 26.0, 26.7], "PBEsol": [21.8, 26.9, 26.8], "LDA": [20.5, 25.1, 25.2], "HSE06": [20.2, 24.8, 25.6]}, "mean_optical_permittivity": {"r²SCAN+rVV10": 4.93, "r²SCAN": 4.91, "PBEsol": 5.37, "LDA": 5.36, "HSE06": 4.57}, "e33_C_per_m2": {"r²SCAN+rVV10": -1.38, "r²SCAN": -1.22, "PBEsol": -1.31, "LDA": -1.5, "HSE06": -1.17}, "e31_C_per_m2": {"r²SCAN+rVV10": -1.35, "r²SCAN": -1.62, "PBEsol": -1.3, "LDA": -0.93, "HSE06": -1.68}, "e32_C_per_m2": {"r²SCAN+rVV10": -1.63, "r²SCAN": -1.62, "PBEsol": -1.55, "LDA": -1.5, "HSE06": -1.54}, "e15_C_per_m2": {"r²SCAN+rVV10": -0.2, "r²SCAN": -0.25, "PBEsol": -0.21, "LDA": -0.13, "HSE06": -0.27}, "e24_C_per_m2": {"r²SCAN+rVV10": 0.68, "r²SCAN": 0.68, "PBEsol": 0.72, "LDA": 0.75, "HSE06": 0.59}, "d33_pm_per_V": {"r²SCAN+rVV10": -2.1, "r²SCAN": -1.4, "PBEsol": -2.0, "LDA": -2.9, "HSE06": -1.3}, "d31_pm_per_V": {"r²SCAN+rVV10": -1.9, "r²SCAN": -3.2, "PBEsol": -1.9, "LDA": -0.3, "HSE06": -3.6}, "d32_pm_per_V": {"r²SCAN+rVV10": -2.8, "r²SCAN": -2.6, "PBEsol": -2.8, "LDA": -2.7, "HSE06": -2.2}, "d15_pm_per_V": {"r²SCAN+rVV10": -2.4, "r²SCAN": -3.2, "PBEsol": -2.6, "LDA": -1.5, "HSE06": -3.5}, "d24_pm_per_V": {"r²SCAN+rVV10": 8.2, "r²SCAN": 8.3, "PBEsol": 9.3, "LDA": 9.1, "HSE06": 7.0}, "d33f_pm_per_V": {"r²SCAN+rVV10": -3.58, "r²SCAN": -3.16, "PBEsol": -3.53, "LDA": -3.91, "HSE06": -2.93}, "C11_C22_C33_GPa": {"r²SCAN+rVV10": [371, 386, 384], "r²SCAN": [351, 384, 386], "PBEsol": [358, 371, 370], "LDA": [393, 390, 384], "HSE06": [348, 397, 399]}, "C23_C13_C12_GPa": {"r²SCAN+rVV10": [128, 114, 148], "r²SCAN": [127, 105, 137], "PBEsol": [127, 113, 145], "LDA": [135, 130, 164], "HSE06": [130, 102, 135]}, "C44_C55_C66_GPa": {"r²SCAN+rVV10": [83, 84, 118], "r²SCAN": [82, 78, 114], "PBEsol": [78, 79, 112], "LDA": [82, 87, 121], "HSE06": [85, 77, 114]}, "Hill_bulk_and_shear_moduli_GPa": {"r²SCAN+rVV10": [213, 105], "r²SCAN": [206, 103], "PBEsol": [208, 99], "LDA": [225, 105], "HSE06": [208, 105]}, "gap_eV": {"r²SCAN+rVV10": 3.86, "r²SCAN": 3.94, "PBEsol": 3.47, "LDA": 3.43, "HSE06": 5.08}, "lattice_constants_A": {"r²SCAN+rVV10": [5.252, 5.051, 5.084], "r²SCAN": [5.268, 5.061, 5.098], "PBEsol": [5.241, 5.042, 5.074], "LDA": [5.195, 5.006, 5.033], "HSE06": [5.253, 5.052, 5.087]}, "what_explains_them_in_r²SCAN+rVV10": {"volume_per_cation_site_A3": 33.71, "density_g_per_cm3": 6.843, "by_element": {"Sc": {"coordination": 6.2, "bond_A": 2.138, "bader_charge_e": 2.12, "mean_born_charge_e": 3.94, "shift_against_O_pm_per_MV_per_cm": 1.05, "shift_against_O_pm_per_percent_of_strain": -1.34}, "Zr": {"coordination": 6.7, "bond_A": 2.144, "bader_charge_e": 2.69, "mean_born_charge_e": 5.33, "shift_against_O_pm_per_MV_per_cm": 0.87, "shift_against_O_pm_per_percent_of_strain": -1.04}, "Hf": {"coordination": 6.6, "bond_A": 2.125, "bader_charge_e": 2.72, "mean_born_charge_e": 5.22, "shift_against_O_pm_per_MV_per_cm": 0.83, "shift_against_O_pm_per_percent_of_strain": -0.99}, "O": {"coordination": 3.4, "bond_A": 2.138, "bader_charge_e": -1.35, "mean_born_charge_e": -2.65}}, "largest_shear_stress_that_the_held_shape_leaves_GPa": 0.7, "anions'_mean_polar_shift_A": 0.273, "vacancies'_and_guest_anions'_sites": [{"what": "anion vacancy", "bonded_sites": ["Hf", "Sc", "Zr"], "nearest_dopant_A": 2.0}], "effective_polar_frequency_per_cm": 306, "ions'_part_of_the_permittivity_33": {"linear": 21.0, "between fields of ±1 MV/cm": 21.0}, "with_the_ions_clamped": {"e33_C_per_m2": 0.61, "C33_GPa": 427}, "ions'_part_of_e33_C_per_m2": {"linear": -1.99, "between strains of ±0.5%": -1.99}}}, "tetragonal (P4₂/nmc)": {"mean_static_permittivity": {"r²SCAN+rVV10": 45.6, "r²SCAN": 54.9, "PBEsol": 49.3, "LDA": 38.5, "HSE06": 50.1}, "static_permittivity's_principal_values": {"r²SCAN+rVV10": [19.2, 57.8, 59.9], "r²SCAN": [19.1, 71.5, 74.0], "PBEsol": [20.6, 62.7, 64.5], "LDA": [21.1, 46.7, 47.8], "HSE06": [19.3, 65.4, 65.7]}, "mean_optical_permittivity": {"r²SCAN+rVV10": 5.0, "r²SCAN": 4.96, "PBEsol": 5.45, "LDA": 5.47, "HSE06": 4.64}, "Hill_bulk_and_shear_moduli_GPa": {"r²SCAN+rVV10": [193, 73]}, "gap_eV": {"r²SCAN+rVV10": 4.53, "r²SCAN": 4.55, "PBEsol": 3.99, "LDA": 3.91, "HSE06": 5.69}, "lattice_constants_A": {"r²SCAN+rVV10": [5.168, 5.071, 5.071], "r²SCAN": [5.194, 5.083, 5.083], "PBEsol": [5.151, 5.061, 5.061], "LDA": [5.086, 5.021, 5.021], "HSE06": [5.172, 5.069, 5.069]}, "share_of_Hf_and_Zr_with_eight_bonds_of_those_that_vacancies_allow": {"r²SCAN+rVV10": 1.0, "r²SCAN": 1.0, "PBEsol": 1.0, "LDA": 1.0, "HSE06": 1.0}, "what_explains_them_in_r²SCAN+rVV10": {"volume_per_cation_site_A3": 33.23, "density_g_per_cm3": 6.942, "by_element": {"Sc": {"coordination": 6.4, "bond_A": 2.151, "bader_charge_e": 2.13, "mean_born_charge_e": 3.96, "shift_against_O_pm_per_MV_per_cm": 2.48}, "Zr": {"coordination": 6.8, "bond_A": 2.159, "bader_charge_e": 2.7, "mean_born_charge_e": 5.41, "shift_against_O_pm_per_MV_per_cm": 2.16}, "Hf": {"coordination": 6.6, "bond_A": 2.136, "bader_charge_e": 2.73, "mean_born_charge_e": 5.3, "shift_against_O_pm_per_MV_per_cm": 1.96}, "O": {"coordination": 3.4, "bond_A": 2.154, "bader_charge_e": -1.36, "mean_born_charge_e": -2.69}}, "largest_shear_stress_that_the_held_shape_leaves_GPa": 0.4, "anions'_mean_tetragonal_shift_along_a_b_c_A": [0.24, 0.0, 0.0], "vacancies'_and_guest_anions'_sites": [{"what": "anion vacancy", "bonded_sites": ["Hf", "Hf", "Sc", "Zr"], "nearest_dopant_A": 2.1}], "effective_polar_frequency_per_cm": 211, "ions'_part_of_the_permittivity_33": {"linear": 53.9, "between fields of ±1 MV/cm": 53.8}}}, "monoclinic (P2₁/c)": {"mean_static_permittivity": {"r²SCAN+rVV10": 18.8, "r²SCAN": 19.2, "PBEsol": 19.8, "LDA": 18.7, "HSE06": 18.5}, "static_permittivity's_principal_values": {"r²SCAN+rVV10": [15.7, 19.7, 21.1], "r²SCAN": [16.1, 20.0, 21.5], "PBEsol": [16.5, 20.5, 22.3], "LDA": [15.6, 19.4, 21.1], "HSE06": [15.8, 19.1, 20.5]}, "mean_optical_permittivity": {"r²SCAN+rVV10": 4.77, "r²SCAN": 4.73, "PBEsol": 5.17, "LDA": 5.17, "HSE06": 4.41}, "Hill_bulk_and_shear_moduli_GPa": {"r²SCAN+rVV10": [181, 93]}, "gap_eV": {"r²SCAN+rVV10": 3.94, "r²SCAN": 4.0, "PBEsol": 3.54, "LDA": 3.49, "HSE06": 5.15}, "lattice_constants_A": {"r²SCAN+rVV10": [5.285, 5.127, 5.209], "r²SCAN": [5.319, 5.149, 5.205], "PBEsol": [5.287, 5.126, 5.194], "LDA": [5.235, 5.082, 5.161], "HSE06": [5.312, 5.148, 5.186]}, "what_explains_them_in_r²SCAN+rVV10": {"angles_deg": [90.0, 90.0, 99.2], "volume_per_cation_site_A3": 34.82, "density_g_per_cm3": 6.624, "by_element": {"Sc": {"coordination": 6.1, "bond_A": 2.129, "bader_charge_e": 2.11, "mean_born_charge_e": 3.91, "shift_against_O_pm_per_MV_per_cm": 0.56}, "Zr": {"coordination": 6.6, "bond_A": 2.137, "bader_charge_e": 2.68, "mean_born_charge_e": 5.24, "shift_against_O_pm_per_MV_per_cm": 0.55}, "Hf": {"coordination": 6.8, "bond_A": 2.129, "bader_charge_e": 2.72, "mean_born_charge_e": 5.19, "shift_against_O_pm_per_MV_per_cm": 0.51}, "O": {"coordination": 3.4, "bond_A": 2.136, "bader_charge_e": -1.35, "mean_born_charge_e": -2.62}}, "largest_shear_stress_that_the_held_shape_leaves_GPa": 0.5, "vacancies'_and_guest_anions'_sites": [{"what": "anion vacancy", "bonded_sites": ["Sc", "Zr", "Zr"], "nearest_dopant_A": 2.1}], "effective_polar_frequency_per_cm": 349, "ions'_part_of_the_permittivity_33": {"linear": 14.8, "between fields of ±1 MV/cm": 14.8}}}}, "changes": {"from": "Hf0.25Zr0.75O2, stress-free", "the polar phase's mean static permittivity": {"r²SCAN+rVV10": -0.1, "r²SCAN": -0.1, "PBEsol": -0.1, "LDA": 0.0, "HSE06": -0.1, "methods_agree_on_the_sign": "too close to tell"}, "the polar phase's e33, in C/m²": {"r²SCAN+rVV10": 0.21, "r²SCAN": 0.21, "PBEsol": 0.19, "LDA": 0.19, "HSE06": 0.21, "methods_agree_on_the_sign": "yes"}, "the polar phase's d33 with its plane clamped, in pm/V": {"r²SCAN+rVV10": 0.57, "r²SCAN": 0.53, "PBEsol": 0.52, "LDA": 0.54, "HSE06": 0.5, "methods_agree_on_the_sign": "yes"}, "the tetragonal phase's mean static permittivity": {"r²SCAN+rVV10": -7.9, "r²SCAN": -10.3, "PBEsol": -7.3, "LDA": -4.3, "HSE06": -6.8, "methods_agree_on_the_sign": "yes"}, "the monoclinic phase's mean static permittivity": {"r²SCAN+rVV10": -0.3, "r²SCAN": -0.3, "PBEsol": -0.2, "LDA": -0.3, "HSE06": -0.2, "methods_agree_on_the_sign": "too close to tell"}}, "r²SCAN+rVV10_structure_of_the_polar_phase": {"cell_A": [[10.503, 0.0, 0.0], [0.0, 10.101, 0.0], [0.0, 0.0, 10.167]], "fractional_positions": {"Sc": "0.9841 0.9941 0.9979; 0.7757 0.4709 0.7391", "Zr": "0.9838 0.9908 0.5028; 0.0132 0.7577 0.7550; 0.9819 0.4922 0.9981; 0.9844 0.4921 0.4980; 0.0165 0.2559 0.7516; 0.0164 0.2568 0.2469; 0.7666 0.9891 0.7502; 0.7686 0.9946 0.2530; 0.7429 0.7667 0.0169; 0.7353 0.7569 0.5008; 0.7655 0.4918 0.2518; 0.7365 0.2583 0.0014; 0.4848 0.9911 0.9970; 0.4843 0.9951 0.4971; 0.4871 0.4903 0.5027; 0.5178 0.2602 0.7517; 0.5146 0.2591 0.2494; 0.2599 0.9935 0.7506; 0.2314 0.7584 0.4991; 0.2668 0.4903 0.7515; 0.2662 0.4926 0.2494; 0.2332 0.2588 0.0026; 0.2340 0.2585 0.4987", "Hf": "0.0172 0.7608 0.2500; 0.7342 0.2572 0.4981; 0.4984 0.7650 0.7408; 0.5145 0.7591 0.2490; 0.4870 0.4919 0.0014; 0.2655 0.9902 0.2478; 0.2317 0.7599 0.0011", "O": "0.8618 0.8537 0.8772; 0.8815 0.8525 0.6268; 0.8679 0.8551 0.3767; 0.8835 0.8560 0.1301; 0.9132 0.5964 0.8244; 0.8174 0.5878 0.5668; 0.9336 0.5917 0.3185; 0.8150 0.5909 0.0715; 0.8716 0.3477 0.8740; 0.8851 0.3504 0.6217; 0.8649 0.3552 0.3738; 0.8839 0.3590 0.1243; 0.9345 0.0854 0.8119; 0.8135 0.0870 0.5680; 0.9340 0.0912 0.3234; 0.8172 0.0923 0.0741; 0.6167 0.8599 0.8730; 0.6289 0.8933 0.6257; 0.6148 0.8919 0.3747; 0.6333 0.8986 0.1263; 0.5746 0.6533 0.5880; 0.6813 0.6605 0.3213; 0.5721 0.6585 0.0712; 0.6207 0.3992 0.8742; 0.6350 0.3876 0.6231; 0.6162 0.3941 0.3751; 0.6334 0.3936 0.1252; 0.6805 0.1528 0.8251; 0.5663 0.1599 0.5691; 0.6821 0.1603 0.3212; 0.5648 0.1600 0.0682; 0.3605 0.8556 0.8718; 0.3785 0.8591 0.6204; 0.3649 0.8554 0.3712; 0.3856 0.8549 0.1215; 0.4444 0.5936 0.8238; 0.3223 0.5959 0.5766; 0.4338 0.5936 0.3246; 0.3197 0.5925 0.0702; 0.3696 0.3573 0.8755; 0.3852 0.3568 0.6252; 0.3669 0.3578 0.3752; 0.3840 0.3572 0.1248; 0.4367 0.0846 0.8158; 0.3152 0.0908 0.5685; 0.4333 0.0898 0.3176; 0.3185 0.0878 0.0678; 0.1150 0.8923 0.8761; 0.1311 0.8932 0.6256; 0.1161 0.8953 0.3751; 0.1369 0.8905 0.1279; 0.1808 0.6562 0.8234; 0.0673 0.6581 0.5733; 0.1814 0.6588 0.3218; 0.0656 0.6603 0.0703; 0.1173 0.3964 0.8743; 0.1359 0.3951 0.6247; 0.1160 0.3930 0.3732; 0.1342 0.3968 0.1242; 0.1864 0.1630 0.8199; 0.0673 0.1594 0.5691; 0.1853 0.1593 0.3168; 0.0686 0.1616 0.0687"}}, "run_times": ["one phase's search with PET-MAD, and its r²SCAN+rVV10 relaxations in our DFT code, 6 runs (95 atoms): 547 to 2,122 s each on 8 vCPUs (AMD EPYC, Intel Xeon).", "r²SCAN+rVV10 relaxations and responses to fields and strains, for 3 phases, in our DFT code (95 atoms): 2,542 s on 16 vCPUs (AMD EPYC).", "the phases relaxed again in r²SCAN, in our DFT code, with steps from PET-MAD (95 atoms): 125 s on 8 vCPUs (AMD EPYC).", "r²SCAN relaxations and responses to fields and strains, for 3 phases, in our DFT code (95 atoms): 2,413 s on 16 vCPUs (Intel Xeon).", "the phases relaxed again in PBEsol, in our DFT code, with steps from PET-MAD (95 atoms): 138 s on 8 vCPUs (Intel Xeon).", "PBEsol relaxations and responses to fields and strains, for 3 phases, in our DFT code (95 atoms): 4,039 s on 16 vCPUs (Intel Xeon).", "the phases relaxed again in LDA, in our DFT code, with steps from PET-MAD (95 atoms): 168 s on 8 vCPUs (Intel Xeon).", "LDA relaxations and responses to fields and strains, for 3 phases, in our DFT code (95 atoms): 2,776 s on 16 vCPUs (Intel Xeon).", "HSE06 relaxations and responses to fields and strains, for 3 phases, in our DFT code (95 atoms): 19,370 s on 16 vCPUs (Intel Xeon 6975P-C)."]}